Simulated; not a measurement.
{"formula": "C3H8N10O4", "space_group": "P-1", "property": "spin–orbit splittings at the band edges", "method": {"name": "r²SCAN with spin–orbit coupling", "program": "dft", "known_error": "In our tests on 11 semiconductors with no atom heavier than tellurium, r²SCAN's split-off energies were typically 5% under the measured ones (in Carrier and Wei, arXiv:cond-mat/0403409), while its gaps are usually too narrow, and its spin splittings have had only one test against measurement (Sakano et al., arXiv:1205.3005)."}, "notes": ["The bands, and so the gap, were made self-consistent with spin–orbit coupling, with no atom moved.", "The crystal has an inversion, which with time reversal keeps every level twofold, so no band's spins are split.", "Coordinates of k are in the reciprocal axes of the conventional cell."], "caution": "The crystal's structure or ground state is in some doubt; see the notes after the results.", "structure": {"cell": {"a": 6.36, "b": 8.482, "c": 8.711, "alpha": 101.81, "beta": 88.85, "gamma": 98.8}, "sites": [["C", "2i", 0.133, 0.2381, 0.0226], ["C", "2i", 0.2477, 0.627, 0.4982], ["C", "2i", 0.252, 0.7935, 0.5015], ["H", "2i", 0.1509, 0.8121, 0.8808], ["H", "2i", 0.1534, 0.7209, 0.0426], ["H", "2i", 0.1674, 0.0323, 0.271], ["H", "2i", 0.1531, 0.3265, 0.823], ["H", "2i", 0.1809, 0.2276, 0.3535], ["H", "2i", 0.4005, 0.2125, 0.1284], ["H", "2i", 0.4867, 0.2235, 0.8078], ["H", "2i", 0.5199, 0.4213, 0.8758], ["O", "2i", 0.2921, 0.0684, 0.5823], ["O", "2i", 0.3001, 0.3898, 0.5639], ["O", "2i", 0.3383, 0.6068, 0.7464], ["O", "2i", 0.4008, 0.9298, 0.7392], ["N", "2i", 0.0784, 0.7812, 0.9769], ["N", "2i", 0.1303, 0.1412, 0.2568], ["N", "2i", 0.1377, 0.6557, 0.2773], ["N", "2i", 0.1756, 0.5451, 0.3571], ["N", "2i", 0.1839, 0.8067, 0.3617], ["N", "2i", 0.2385, 0.3077, 0.9133], ["N", "2i", 0.2396, 0.1856, 0.1271], ["N", "2i", 0.2994, 0.5369, 0.6101], ["N", "2i", 0.3185, 0.9393, 0.6156], ["N", "2i", 0.4591, 0.3117, 0.9012]], "relaxed_in": "r²SCAN+rVV10", "starting_structure": "a measured one from the Crystallography Open Database"}, "values": {"r²SCAN_gap_without_the_coupling_eV": 1.94, "r²SCAN_gap_with_the_coupling_eV": 1.94, "valence_top_at": "zone-boundary point k = (0, 0.5, 0)", "conduction_bottom_at": "near k = (0.25, −0.33, 0.25)", "valence_spin_splitting_meV": 0, "valence_spin_splitting_coefficient_α_eV_Å": 0, "conduction_spin_splitting_meV": 0, "conduction_spin_splitting_coefficient_α_eV_Å": 0}, "ground_state": {"method": "r²SCAN+rVV10", "program": "dft", "energy_above_hull_meV_per_atom": 493, "magnetic_order": "none"}, "notes_on_the_results": {"notes": ["Without the coupling, neither edge is a threefold level that lies clear of the other bands, so no split-off energy is given.", "The remaining notes are on the crystal's structure and ground state.", "The crystal's relaxation moved far from the starting structure.", "Its volume ends 9% smaller than in the measured structure from which it began. The calculation leaves out thermal and zero-point expansion.", "In our tests on crystals of molecules, so narrow a gap in r²SCAN+rVV10 was typically 25 to 40% narrower than HSE06's, which may itself be too narrow."]}, "run_times": {"this_property": ["r²SCAN single point, 2 runs (50 atoms): 9 s (24 k-points) and 31 s (96 k-points) on 16 vCPUs.", "r²SCAN single point with band energies, 2 runs (50 atoms, 24 k-points): 12 s (bands at 23 k-points) and 16 s (bands at 93 k-points) on 16 vCPUs.", "r²SCAN+SOC single point with band energies (50 atoms, 24 k-points, with a search for the band edges over many further k-points): 42 s on 16 vCPUs (Intel Xeon).", "Together these used 29 vCPU-minutes."]}}